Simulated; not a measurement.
{"formula": "GaSb", "space_group": "F-43m", "property": "a dopant's or impurity's charge states, levels and formation energy", "of": {"defect": "Ge on Ga's site"}, "series": ["Guests on Ga's site in GaSb (F-43m)", "Ge on Ga's site in different crystals"], "results": {"r²SCAN+rVV10": {"method": {"name": "r²SCAN+rVV10 supercell at one k-point, searched from several starting structures in PBEsol, corrected for its size, and set against HSE06's band edges, with the energies of the states that are stable or nearly so from a larger supercell of 128 atoms", "program": "VASP 6.6.1 for the supercells and the alignment of the band edges, and our DFT code for the host's permittivities, gap in HSE06 and competing phases, with our own scripts for the search, the relaxations and the size correction", "known_error": "As it's run here, 16 levels of single donors were 0.12 eV from measured ones on average, or 39% of their mean depth. It gave no value for 4 more, which may be the harder ones. The tests of the method as it's run here weren't blind: the calculation, and our rules for which values count, were refined after results on those cases had been seen, though nothing was fitted to them. With earlier builds and no larger supercell, a blind test missed our pass mark on 20 donors, whose depths were 0.15 eV from measured ones on average (75% of the mean depth). Formation energies were checked only for 8 interstitial 3d metals in Si, and were 0.43 eV (16%) from measured ones on average, and mostly too low.", "formation_energies": "They are VASP's, all shifted by under 0.01 eV, which is our DFT code's difference from it on single points at a charge of +1, each with its own elements. That is because VASP's PAW files here are lighter."}, "values": {"host_band_gap_in_HSE06_eV": 0.88, "stable_charges": [1, 0], "transition_levels": [{"charges": "+1/0", "above_valence_band_eV": 0.86, "below_conduction_band_eV": 0.02}], "formation_energy_with_fermi_level_at_valence_band_top_eV": {"+1": 0.14, "0": 1.01, "-1": 2.17}, "formation_energy_with_fermi_level_in_mid_gap_eV": 0.58, "growth_for_these_energies": {"favours_the_defect": "most", "chemical_potentials_from_elements_at_0_K_eV": {"Ge": 0.0, "Ga": -0.42}, "in_equilibrium_with": ["elemental Ge", "elemental Sb"]}, "unpaired_electrons": {"+1": 0, "0": 1}}, "bader_charges": {"method": "Bader's partition of r²SCAN+rVV10's density in our DFT code, on VASP's structures and spins, in units of e. They are usually much smaller than formal charges.", "by_the_cell's_charge": {"+1": {"guest": 0.03, "atom_that_it_replaces": 0.37, "nearest_neighbours": [{"element": "Sb", "count": 4, "mean_charge": -0.24, "in_the_perfect_crystal": -0.37}]}, "0": {"guest": 0.05, "atom_that_it_replaces": 0.37, "nearest_neighbours": [{"element": "Sb", "count": 4, "mean_charge": -0.29, "in_the_perfect_crystal": -0.37}]}}}, "second_code": {"method": "Our DFT code repeated the stable states in r²SCAN+rVV10 as single points on VASP's structures and spins, with its own PAW files and its own energies of the elements. It then searched each for a lower electronic state, with the spin free and the atoms held. The structures, the band edges, any change in a larger supercell and any hydrogen-like estimate are taken from the first calculation, so those aren't checked.", "levels_above_valence_band": {"(+1/0)": {"VASP_eV": 0.86, "dft_eV": 0.88, "difference_as_percent_of_the_gap": 1.5}}, "formation_energy_from_the_elements_in_mid_gap": {"VASP_eV": 1.0, "dft_eV": 1.0, "difference_as_percent": -0.2}, "search_by_charge": {"+1": "It found no state more than 0.05 eV lower.", "0": "It found no state more than 0.05 eV lower."}}, "g0w0": {"method": "Our DFT code ran G₀W₀ from r²SCAN, without spin–orbit coupling, on the host's own cell, with a k-mesh of 4×4×4, and on the defect's closed shells, with the supercell's 54 sites and one k-point. A closed shell's quasiparticle gives the level with the atoms held, and our own code corrects that for the cell's size, taking its charge as a point. VASP's energy of the relaxation that follows is added where an electron leaves, and subtracted where one arrives. A level that takes several electrons at once is the mean of its steps. These levels weren't converged in the cell's size or checked against measurements, and a d or f level can depend strongly on the functional from which G₀W₀ starts.", "host's_gap_eV": 0.86, "levels": {"(+1/0)": {"r²SCAN+rVV10's_level_as_percent_of_HSE06's_gap": 98, "G₀W₀'s_level_above_its_valence_band_eV": 0.96, "as_percent_of_its_gap": 111, "steps": [{"from_charge": 1, "to_charge": 0, "G₀W₀'s_level_with_the_atoms_held_eV": 1.06, "r²SCAN+rVV10's_relaxation_energy_eV": 0.1}]}}}}, "HSE06": {"method": {"name": "HSE06 supercell at one k-point, with the atoms relaxed from where r²SCAN+rVV10 left them after a search in PBEsol, and corrected for its size, with r²SCAN+rVV10's changes of energy in a larger supercell of 128 atoms", "program": "Our DFT code, after the semilocal runs in VASP 6.6.1, with our own scripts for the search, the relaxations and the size correction", "known_error": "As it's run here, 19 levels of single donors were 0.10 eV from measured ones on average, or 32% of their mean depth. It gave no value for 1 more, which may be the harder ones. The tests of the method as it's run here weren't blind: the calculation, and our rules for which values count, were refined after results on those cases had been seen, though nothing was fitted to them. With an earlier build of VASP, no larger supercell and the atoms held, a blind test missed our pass mark on 20 donors, whose depths were 0.13 eV from measured ones on average (59% of the mean depth)."}, "values": {"host_band_gap_eV": 0.88, "stable_charges": [1, 0], "transition_levels": [{"charges": "+1/0", "rests_on": "a hydrogen-like model with r²SCAN's band mass", "above_valence_band_eV": 0.88, "below_conduction_band_eV": 0.0, "kind": "shallow donor"}]}}, "DD-RSH-CAM": {"method": {"name": "DD-RSH-CAM supercell at one k-point, with the atoms relaxed from where r²SCAN+rVV10 left them after a search in PBEsol, and corrected for its size, with r²SCAN+rVV10's changes of energy in a larger supercell of 128 atoms", "program": "Our DFT code, after the semilocal runs in VASP 6.6.1, with our own scripts for the search, the relaxations and the size correction", "known_error": "As it's run here, 20 levels of single donors were 0.15 eV from measured ones on average, or 50% of their mean depth, and mostly too deep. The tests of the method as it's run here weren't blind: the calculation, and our rules for which values count, were refined after results on those cases had been seen, though nothing was fitted to them. With an earlier build of VASP, no larger supercell and the atoms held, a blind test missed our pass mark on 17 donors, whose depths were 0.19 eV from measured ones on average (79% of the mean depth)."}, "values": {"host_band_gap_eV": 1.01, "stable_charges": [1, 0], "transition_levels": [{"charges": "+1/0", "above_valence_band_eV": 0.92, "below_conduction_band_eV": 0.1}]}}}, "agreement": "The functionals r²SCAN+rVV10, HSE06 and DD-RSH-CAM agree that this defect can turn positive (a donor level), and that it is stable at a charge of +1 and 0. A level counts here however deep it is, and needn't dope the crystal. The one level that can be compared is (+1/0): r²SCAN+rVV10, HSE06 and DD-RSH-CAM put it 98%, 100% and 91% of the way up their gaps, and differ by 9% of the gap. In HSE06 it is taken as shallow, with a hydrogen-like model's depth. These results aren't independent: the hybrids start from r²SCAN+rVV10's structures and spins, or from each other's, and try no other charge, and r²SCAN+rVV10 takes HSE06's band edges.", "formation_energy_from_the_elements_in_mid_gap": {"about": "The guest comes from its element at 0 K, and any atom that it replaces returns to its own, so no compound limits their chemical potentials. The Fermi level is in the middle of HSE06's gap, and each method has its own lowest charge there. The elements have r²SCAN's structures and magnetic orders in each method, but for weak moments and moves worth under 0.05 eV, and any change that r²SCAN found in a larger supercell is added in each. Unless it's noted otherwise, the r²SCAN and rev-vdW-DF2 values are VASP's, shifted by our DFT code's difference from it on single points in r²SCAN. The HSE06 value comes from the same code and supercells as its levels, with no dispersion forces. The rev-vdW-DF2 value comes from single points in VASP on r²SCAN's structures and spins, at each charge within 0.5 eV of the lowest in r²SCAN. HSE06's and rev-vdW-DF2's formation energies haven't been checked against measurements.", "r²SCAN+rVV10": {"program": "VASP, shifted towards our DFT code", "charge": 1, "energy_eV": 1.0}, "HSE06": {"program": "our DFT code", "charge": 1, "energy_eV": 1.04, "by_charge_with_fermi_level_at_valence_band_top_eV": {"+1": 0.6}}, "rev-vdW-DF2": {"program": "VASP, shifted towards our DFT code", "charge": 1, "energy_eV": 0.86}, "agreement": {"on_the_sign": "they agree", "spread_eV": 0.18, "spread_as_percent_of_the_mean_size": 19}}, "explaining_quantities": {"about": "These are for the first supercell, and the charges that came out stable, except those whose energy is only an estimate. Each functional relaxes from the last one's structure, and stops once it's predicted to gain under 8 meV more (16 in r²SCAN, after its first step), so distances may be a few hundredths of an Å off its own minimum, or still the last one's. One k-point can split bonds that should be equal, by as much as 6% for a soft centre in a narrow gap, and so a splitting of that size doesn't show a real distortion. A guest's move off its site may be false too. Orbitals are Kohn–Sham ones at the supercell's one k-point, which misses the band edges, and count from that functional's own valence-band top with no correction for the cell's charge, so they aren't transition levels. The nearest atoms needn't all be bonded.", "host_band_edges_on_r²SCAN+rVV10's_structure_with_the_mean_potentials_aligned": {"r²SCAN+rVV10": {"valence_band_top_eV": 0.0, "conduction_band_bottom_eV": 0.5}, "HSE06": {"valence_band_top_eV": -0.2, "conduction_band_bottom_eV": 0.67}}, "host_static_permittivity_in_r²SCAN_principal_values": [16.3, 16.3, 16.3], "r²SCAN+rVV10": {"moments_and_shares": "within VASP's atomic spheres", "nearest_atoms_of_the_replaced_atom_Å": {"Sb": [2.64, 2.64, 2.64, 2.64]}, "by_charge": {"+1": {"no_atom_moved_in_this_functional": true, "nearest_atoms_Å": {"Sb": [2.67, 2.67, 2.68, 2.68]}, "guest_off_its_site_Å": 0.01, "largest_move_of_a_host_atom_Å": 0.05, "the_cell's_moment_μB": 0, "highest_filled_orbital": {"eV": -0.19, "percent_on_the_guest": 1}, "lowest_empty_orbital": {"eV": 0.81, "percent_on_the_guest": 21}}, "0": {"no_atom_moved_in_this_functional": true, "nearest_atoms_Å": {"Sb": [2.69, 2.7, 2.7, 2.7]}, "guest_off_its_site_Å": 0.05, "largest_move_of_a_host_atom_Å": 0.09, "the_cell's_moment_μB": 1, "moment_on_the_guest_μB": 0.12, "highest_filled_orbital": {"eV": 0.71, "percent_on_the_guest": 22}, "lowest_empty_orbital": {"eV": 0.99, "percent_on_the_guest": 18}}}}, "HSE06": {"moments_and_shares": "Hirshfeld's and Voronoi's, in our DFT code", "nearest_atoms_of_the_replaced_atom_Å": {"Sb": [2.64, 2.64, 2.64, 2.64]}, "by_charge": {"+1": {"no_atom_moved_in_this_functional": true, "nearest_atoms_Å": {"Sb": [2.67, 2.67, 2.68, 2.68]}, "guest_off_its_site_Å": 0.01, "largest_move_of_a_host_atom_Å": 0.05, "the_cell's_moment_μB": 0, "highest_filled_orbital": {"eV": -0.25, "percent_on_the_guest": 1}, "lowest_empty_orbital": {"eV": 1.21, "percent_on_the_guest": 14}}}}, "DD-RSH-CAM": {"moments_and_shares": "Hirshfeld's and Voronoi's, in our DFT code", "nearest_atoms_of_the_replaced_atom_Å": {"Sb": [2.64, 2.64, 2.64, 2.64]}, "by_charge": {"+1": {"nearest_atoms_Å": {"Sb": [2.65, 2.65, 2.66, 2.66]}, "guest_off_its_site_Å": 0.02, "largest_move_of_a_host_atom_Å": 0.04, "the_cell's_moment_μB": 0, "highest_filled_orbital": {"eV": -0.23, "percent_on_the_guest": 1}, "lowest_empty_orbital": {"eV": 1.2, "percent_on_the_guest": 14}}, "0": {"nearest_atoms_Å": {"Sb": [2.68, 2.69, 2.69, 2.69]}, "guest_off_its_site_Å": 0.07, "largest_move_of_a_host_atom_Å": 0.1, "the_cell's_moment_μB": 1, "moment_on_the_guest_μB": 0.15, "highest_filled_orbital": {"eV": 0.81, "percent_on_the_guest": 15}, "lowest_empty_orbital": {"eV": 1.32, "percent_on_the_guest": 13}}}}}, "structure": {"host": {"relaxed_in": "r²SCAN+rVV10", "relaxed_by": "our DFT code", "cell": {"a": 6.105}, "sites": [["Ga", "4a", 0, 0, 0], ["Sb", "4c", 0.25, 0.25, 0.25]], "starting_structure": "a calculated one from the Materials Project"}, "defect_in_r²SCAN+rVV10": {"supercell_vectors_Å": [[9.157, 0.0, -9.157], [0.0, 9.157, -9.157], [9.157, 9.157, 0.0]], "the_16_nearest_atoms_from_the_guest_by_charge_Å": {"+1": [["Sb", 1.53, -1.56, -1.54], ["Sb", -1.54, -1.56, 1.53], ["Sb", 1.55, 1.53, 1.56], ["Sb", -1.55, 1.53, -1.55], ["Ga", 3.06, 3.06, -0.02], ["Ga", 0.02, 3.05, -3.07], ["Ga", 3.06, 0.01, -3.06], ["Ga", -3.06, 0.01, 3.06], ["Ga", -3.07, 3.05, 0.02], ["Ga", -0.03, 3.06, 3.07], ["Ga", 3.06, -3.07, 0.03], ["Ga", 3.07, -0.05, 3.07], ["Ga", -3.06, -3.08, -0.04], ["Ga", -3.07, -0.05, -3.07], ["Ga", 0.03, -3.07, 3.06], ["Ga", -0.03, -3.08, -3.06]], "0": [["Sb", -1.52, 1.62, -1.51], ["Sb", -1.57, -1.48, 1.61], ["Sb", 1.62, -1.49, -1.56], ["Sb", 1.54, 1.6, 1.54], ["Ga", 0.02, -3.0, -3.04], ["Ga", -3.04, -3.01, 0.02], ["Ga", -3.03, 0.05, -3.03], ["Ga", 0.01, -3.01, 3.08], ["Ga", 3.08, -3.01, 0.01], ["Ga", 3.06, 0.04, 3.06], ["Ga", 0.03, 3.11, -3.05], ["Ga", -3.05, 3.11, 0.03], ["Ga", 3.1, 0.05, -3.07], ["Ga", -3.07, 0.06, 3.1], ["Ga", -0.01, 3.1, 3.07], ["Ga", 3.07, 3.1, -0.01]]}}}, "notes": {"on all the methods": ["Charges from +1 to −3 were calculated, in a supercell of 54 atoms whose images lie 12.9 Å apart. There, at one mean-value k-point, away from Γ, VASP relaxed 45 defect structures with PBEsol, and then, with r²SCAN+rVV10, the best at each charge that the defect held. A relaxation stops, often at its first step in the second functional, once it is predicted to gain under 4 meV more in the first or 8 meV in the second (16 after its first step), and that gain is counted. One that runs out of steps may have up to 50 meV left. The size correction (after Kumagai and Oba) uses a static permittivity of 16.3. Across a direct gap of only 0.53 eV that permittivity may be too large, and so the correction too small. Of the structures in PBEsol, 20 began from random distortions, at charges of +1, 0 and −1. Where PBEsol left other forms near the best there, the lowest few were relaxed in r²SCAN+rVV10 too. Last, four in PBEsol began from the best structure of a nearby charge. That stage found no clearly lower state that is counted.", "Only the nearest neighbours are listed, so longer bonds may be left out.", "Every value leaves out spin–orbit coupling, which in r²SCAN+rVV10 narrows the host's gap by 0.22 eV (42%).", "The host was relaxed with its symmetry kept. On a coarser k-mesh that both codes took, VASP's gap with the supercell's PAW files differs from our DFT code's in HSE06 by +0.007 eV (+0.8%), and in DD-RSH-CAM by +0.060 eV (+5.9%). The conduction-band bottom is set by our DFT code's gap, so depths below it from VASP's cells would change by as much against VASP's own.", "DD-RSH-CAM's share of exact exchange comes from the electronic permittivity in r²SCAN, and wasn't made self-consistent. Fitted to the screening in the random-phase approximation on r²SCAN's bands, its inverse range is 1.16 Å⁻¹.", "The search can still miss a lower structure. In 91 settled defects of a random sample, twelve further random starting structures at each charge that they held lowered the least energy at some Fermi level by over 0.1 eV in 11, in r²SCAN's first supercell. The median of those falls was 0.4 eV (17% of the gap), and the largest 1.9 eV. Counting unstable charges too, 27 of 424 states fell by over 0.1 eV. This record's values include no such further random structures.", "These energies rest on one k-point, even in the larger supercell. ", "To scale any error here, 0.1 eV is 11% of this crystal's gap in HSE06. The tests and other runs of ours that the methods' notes cite mostly used earlier builds of the programs."], "on r²SCAN+rVV10": ["Aligned by the mean electrostatic potential, HSE06's valence-band top lies 0.20 eV below r²SCAN+rVV10's, and its conduction-band bottom 0.18 eV above r²SCAN+rVV10's, whose gap is 0.50 eV with the supercell's settings. Unless it is said below, a deep level stays put while those edges move, so its depth changes by that edge's shift.", "With r²SCAN+rVV10, VASP also relaxed the states that are stable or nearly so in a larger supercell, of 128 atoms whose images lie 17.3 Å apart, and corrected them likewise. That changed their energies by 0.00 eV at +1, 0.00 eV at 0 and +0.12 eV at −1. Relaxations with four k-points were also run there, but one of them didn't finish, moved the far atoms too or let a carrier into a band, so these energies are the one k-point's. The results include those changes, while the structures are the first cell's. Any other charge takes the change of the nearest one that was repeated. Counting from the valence-band top, the first cell alone gave (+1/0) at 0.86 eV.", "No negative state was found to be stable in the gap (though the crossing (0/−1) lies only 0.28 eV inside the conduction band).", "At a charge of +1, it has 4 Sb at 2.68 Å, where Ga had 4 Sb at 2.64 Å. At a charge of 0, with one unpaired electron and 52% of the atoms' spin on one Ge and two Sb, it has 4 Sb at 2.70 Å, where Ga had 4 Sb at 2.64 Å.", "At a charge of −1 it or the atoms near it can rearrange, but the best such structure that was found misses being stable by 0.28 eV where it comes nearest: it has 3 Sb at 2.70 Å and 3 Ga at 3.14 to 3.21 Å, where Ga had 4 Sb at 2.64 Å (of which 1 Sb is now 3.90 Å away), and lies 1.8 Å off the site.", "These numbers aren't settled, and are only for information. With the Fermi level at the valence-band top, the formation energy came out at 5.69 eV at a charge of −3.", "With the Fermi level at the valence-band top, the formation energy is 3.91 eV at a charge of −2. By these runs that charge is never stable, and in a larger cell the defect may not keep it.", "The chemical potentials rest on energies at 0 K in r²SCAN+rVV10, by our DFT code, of the elements, the host and any competing phases, each relaxed within its symmetry and searched for lower magnetic states in small cells. Those phases were picked from lists of known and predicted crystals by earlier calculations and learned potentials' estimates, so one may have been missed. Unmeasured cells that seem to be only the host with a little of the guest weren't counted."], "on HSE06": ["Our DFT code then relaxed the perfect cell and five of the defect's structures in HSE06, on the same lattice but without dispersion forces. The perfect cell's atoms hardly moved. The valence-band top is the perfect cell's highest level, moved by HSE06's step from its k-point to the true top, and the gap of 0.9 eV is HSE06's by our DFT code.", "At each structure's end our DFT code searched for a lower electronic state, with the net spin free. The atoms were held in that search, so it can miss a state that is lower only once they have moved. For the states that count it found none more than 0.03 eV lower.", "With r²SCAN+rVV10, VASP also relaxed the states that are stable or nearly so in a larger supercell, of 128 atoms whose images lie 17.3 Å apart, and corrected them likewise. That changed their energies by 0.00 eV at +1, 0.00 eV at 0 and +0.12 eV at −1. Relaxations with four k-points were also run there, but one of them didn't finish, moved the far atoms too or let a carrier into a band, so these energies are the one k-point's. HSE06 wasn't run in that cell, and its energies at those charges are given the same changes. Any other charge takes the change of the nearest one that was repeated.", "As the Fermi level rises through the gap, the defect's charge goes from +1 to 0. (+1/0) is shallow: no deeper state of its electron was found, and a hydrogen-like model with a calculated band mass of 0.056 free-electron masses binds it by under 0.01 eV. No negative state was found to be stable in the gap (though the crossing (+1/−1) lies only 0.16 eV inside the conduction band).", "Counting from the valence-band top, the study from r²SCAN+rVV10's energies, in the same gap, has (+1/0) at 0.86 eV.", "At a charge of +1, it has 4 Sb at 2.68 Å, where Ga had 4 Sb at 2.64 Å.", "At a charge of −1 it can rearrange, but the best such structure that was found misses being stable by 0.33 eV where it comes nearest: it has 3 Sb at 2.69 Å and 3 Ga at 3.16 to 3.22 Å, where Ga had 4 Sb at 2.64 Å (of which 1 Sb is now 3.83 Å away), and lies 1.7 Å off the site.", "The defect's own relaxation in HSE06 gained 0.00 eV at +1, 0.00 eV at 0, 0.01 eV at −1, 0.02 eV at −2 and 0.02 eV at −3.", "A shallow level's depth isn't the hybrid's own, since the model takes the mass and permittivity that the study in r²SCAN used."], "on DD-RSH-CAM": ["Our DFT code then relaxed the perfect cell and five of the defect's structures in DD-RSH-CAM, on the same lattice but without dispersion forces. The perfect cell's atoms hardly moved. The valence-band top is the perfect cell's highest level, moved by DD-RSH-CAM's step from its k-point to the true top, and the gap of 1.0 eV is DD-RSH-CAM's by our DFT code. DD-RSH-CAM's share of exact exchange falls from 100% at short range to 7% at long range, which is the inverse of the crystal's electronic permittivity, and is half way between at 0.4 Å.", "At each structure's end our DFT code searched for a lower electronic state, with the net spin free. The atoms were held in that search, so it can miss a state that is lower only once they have moved. For the states that count it found none more than 0.03 eV lower.", "With r²SCAN+rVV10, VASP also relaxed the states that are stable or nearly so in a larger supercell, of 128 atoms whose images lie 17.3 Å apart, and corrected them likewise. That changed their energies by 0.00 eV at +1, 0.00 eV at 0 and +0.12 eV at −1. Relaxations with four k-points were also run there, but one of them didn't finish, moved the far atoms too or let a carrier into a band, so these energies are the one k-point's. DD-RSH-CAM wasn't run in that cell, and its energies at those charges are given the same changes. Any other charge takes the change of the nearest one that was repeated.", "As the Fermi level rises through the gap, the defect's charge goes from +1 to 0. (+1/0) lies 0.92 eV above the valence-band top and 0.10 eV below the conduction-band bottom. No negative state was found to be stable in the gap (though the crossing (0/−1) lies only 0.02 eV inside the conduction band).", "Counting from the valence-band top, the study from r²SCAN+rVV10's energies, in HSE06's gap of 0.9 eV, has (+1/0) at 0.86 eV. That puts (+1/0) 0.02 eV below HSE06's conduction-band bottom.", "At a charge of +1, it has 4 Sb at 2.66 Å, where Ga had 4 Sb at 2.64 Å. At a charge of 0, with one unpaired electron and 60% of the atoms' spin on one Ge and four Sb, it has 4 Sb at 2.69 Å, where Ga had 4 Sb at 2.64 Å.", "At a charge of −1 it can rearrange, but the best such structure that was found misses being stable by 0.02 eV where it comes nearest: it has 3 Sb at 2.69 Å and 3 Ga at 3.15 to 3.21 Å, where Ga had 4 Sb at 2.64 Å (of which 1 Sb is now 3.80 Å away), and lies 1.7 Å off the site.", "The defect's own relaxation in DD-RSH-CAM gained 0.00 eV at +1, 0.01 eV at 0, 0.03 eV at −1, 0.03 eV at −2 and 0.03 eV at −3."]}, "run_times": ["HSE06 single point, with a search for lower states, in our DFT code (54 atoms): 175 s on 8 vCPUs (AMD EPYC).", "HSE06 relaxation, with a search for lower states, in our DFT code, 6 runs (54 atoms): 77 to 895 s each on 8 vCPUs (AMD EPYC, Intel Xeon).", "HSE06 band edges of the host in our DFT code (2 atoms): 7 s on 16 vCPUs (AMD EPYC).", "DD-RSH-CAM single point, with a search for lower states, in our DFT code (54 atoms): 216 s on 8 vCPUs (AMD EPYC).", "DD-RSH-CAM relaxation, with a search for lower states, in our DFT code, 6 runs (54 atoms): 134 to 1,050 s each on 8 vCPUs (AMD EPYC, Intel Xeon).", "DD-RSH-CAM band edges of the host in our DFT code (2 atoms): 6 s on 16 vCPUs (AMD EPYC).", "HSE06 single point of a reference in our DFT code, 2 runs (2 to 4 atoms): 16 to 23 s each on 8 vCPUs (AMD EPYC).", "r²SCAN+rVV10 single point, with a search for lower states, in our DFT code, 3 runs (54 atoms): 41 to 127 s each on 8 vCPUs (AMD EPYC).", "r²SCAN+rVV10 single point of a reference in our DFT code, 2 runs (2 to 4 atoms): 5 to 6 s each on 8 vCPUs (AMD EPYC, Intel Xeon).", "G₀W₀ of the host in our DFT code (2 atoms): 26 s on 16 vCPUs (Intel Xeon).", "G₀W₀ of a doped supercell in our DFT code (54 atoms): 172 s on 16 vCPUs (Intel Xeon)."]}